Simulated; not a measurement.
{"formula": "CaLa4Y15", "space_group": "P4/mmm", "property": "relaxed structure and formation energy", "method": {"name": "r²SCAN", "program": "dft", "known_error": "On alloys and other crystals with few anions or none in our tests, it missed measured formation enthalpies by 0.05 eV per atom and volumes by 1.5% on average. Its competing phases and elements may have used any of our builds. Put on one zero, their energies agreed within 0.13 meV per atom in nine of ten, but about one magnetic run in fifty ended in another state."}, "notes": ["A learned potential took the relaxation's first steps, and DFT finished it. No distortion of lower symmetry was looked for, except any that an order of spins or orbitals brings, so the crystal may be unstable against one.", "The hull is built from a list of measured and predicted phases of these elements, in the same method. Most of those were relaxed by a learned potential and then loosely by DFT, which in a few left the potential's cell as it was.", "In our tests the cohesive energies of 22 transition metals missed by 0.4 eV per atom on average, and a compound carries its elements' errors in proportion.", "The states at the Fermi level are averaged over about 0.1 eV.", "A label such as La1 counts that element's sites, in the structure's order.", "The formation energy is relative to fcc Ca, double hcp La and hcp Y (ferromagnetic in r²SCAN, unlike the real metal; the moments lower that metal by about 40 meV per Y atom).", "Our list of phases has no other structure of this formula, so none was compared.", "r²SCAN can give a metal moments that are too large, or that the real one lacks, and can choose the wrong order."], "caution": "Some of these results are doubtful; see the notes after them.", "structure": {"cell": {"a": 5.174, "c": 26.13}, "sites": [["Ca", "1a", 0, 0, 0], ["La", "2g", 0, 0, 0.2022], ["La", "2g", 0, 0, 0.4003], ["Y", "1c", 0.5, 0.5, 0], ["Y", "2e", 0, 0.5, 0.5], ["Y", "2h", 0.5, 0.5, 0.2009], ["Y", "2h", 0.5, 0.5, 0.4], ["Y", "4i", 0, 0.5, 0.1038], ["Y", "4i", 0, 0.5, 0.3011]], "relaxed_in": "r²SCAN", "before_relaxation": {"source": "a calculated one from the Alexandria database", "space_group": "P4/mmm", "cell": {"a": 5.148, "c": 25.509}, "sites": [["Ca", "1a", 0, 0, 0], ["La", "2g", 0, 0, 0.2007], ["La", "2g", 0, 0, 0.4003], ["Y", "1c", 0.5, 0.5, 0], ["Y", "2e", 0, 0.5, 0.5], ["Y", "2h", 0.5, 0.5, 0.1998], ["Y", "2h", 0.5, 0.5, 0.4], ["Y", "4i", 0, 0.5, 0.1025], ["Y", "4i", 0, 0.5, 0.3007]]}}, "values": {"formation_energy_eV_per_atom": 0.056, "energy_above_hull_meV_per_atom": 56, "cohesive_energy_eV_per_atom": 3.92, "band_gap_eV": 0.0, "states_at_fermi_level_per_eV_per_atom": 0.92, "unenhanced_sommerfeld_coefficient_mJ_per_K2_per_mol_of_atoms": 2.18, "density_g_per_cm3": 4.58, "volume_Å3_per_atom": 34.97, "magnetic_order": "antiferromagnetic", "kind_of_order_is_decided_in_this_method": true, "net_moment_μB_per_formula_unit": 0.0, "dimensions_of_bonding": 3, "is_polar": false, "nearest_neighbours_Å": {"Y–Y": 3.62, "La–Y": 3.65, "Ca–Y": 3.66}, "neighbours": {"Ca": "12 Y (4 at 3.66 and 8 at 3.75 Å) [cuboctahedron]", "La1 and La2": "12 Y at 3.65 to 3.67 Å [cuboctahedron]", "Y1": "4 Ca at 3.66 Å and 8 Y at 3.75 Å [cuboctahedron]", "Y2, Y3, Y4 and Y6": "8 Y at 3.62 to 3.68 Å and 4 La at 3.66 to 3.67 Å [cuboctahedron]", "Y5": "8 Y (2 at 3.62, 4 at 3.66 and 2 at 3.75 Å), 2 La at 3.65 Å and 2 Ca at 3.75 Å [cuboctahedron]"}, "lowest_mixture_of_other_formulas": [{"formula": "Y", "share_of_atoms": 0.75}, {"formula": "La", "share_of_atoms": 0.2}, {"formula": "Ca", "share_of_atoms": 0.05}], "energy_above_that_mixture_meV_per_atom": 56}, "notes_on_the_results": {"notes": ["In its magnetic order, a distortion strains the crystal by up to 0.2% and shifts atoms by up to 0.02 Å, which is averaged out in the structure that is given."]}, "run_times": {"relaxation_and_ground_state": ["The learned potential PET-MAD, first guess at the structure, which DFT may not use (20 atoms): 10 s on 4 vCPUs (AMD EPYC).", "r²SCAN single point (20 atoms, 25 k-points, spin-polarised): 4.5 min on 4 vCPUs (AMD EPYC).", "r²SCAN single point (40 atoms, 32 k-points, spin-polarised, light settings): 15 min on 16 vCPUs (Intel Xeon).", "r²SCAN relaxation, 7 runs (spin-polarised): from 37 s (20 atoms, 50 k-points, 4 steps) to 7.1 min (40 atoms, 160 k-points, 2 steps) on 16 vCPUs (AMD EPYC), summing to 21 min.", "r²SCAN single point (20 atoms, 64 k-points, light settings): 20 s on 4 vCPUs (AMD EPYC).", "r²SCAN single point, 28 runs (spin-polarised): from 20 s (20 atoms, 64 k-points, light settings) to 5.3 min (40 atoms, 49 k-points, light settings) on 16 vCPUs, summing to 39 min.", "r²SCAN single point with band energies (40 atoms, 160 k-points, bands at 58 k-points, spin-polarised): 13 min on 16 vCPUs (AMD EPYC).", "Together these used 24 vCPU-hours."]}}